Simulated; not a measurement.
{"series": "The ions of CoClₙ(NH2), in the gas", "what_changes": "the number of Cl ligands, n", "about": "These values are gathered from the members' own records, and the series may have further members that aren't given here. A pair of members is compared in the methods that have both. The methods disagree on it if two put it in opposite orders, each by more than any stated margin, and it's otherwise too close to tell if one is within that margin. Signs are counted likewise. A percentage is null where the mean size is within the margin. Agreement between methods doesn't show that they're right.", "quantities": [{"quantity": "the vertical ionisation energy, in eV", "methods_and_checks": ["Single points in PySCF, in a triple-zeta basis with diffuse functions (quadruple zeta for CCSD(T)), on ωB97X-D3(BJ) structures, with a shared spin–orbit shift and, unless the value is vertical, zero-point energy. A member may never have been made. The check that follows covers only the members that are marked as within it. On 24 measured vertical ionisation energies of transition metals' compounds (d⁰ and d¹⁰ halides and oxides, metallocenes and two carbonyls), ωB97M-V is off by a mean of 0.22 eV (2.3%), which passes the limit of 5% that was set beforehand, as do its trends."], "members": [{"member": "Co(NH2)", "note": "In ωB97M-V, Co(NH2) is a mixture of spins (⟨S²⟩ is 2.20, against 2.00 for a pure triplet), and no energy is corrected for that.", "ωB97M-V": 7.49, "PBE0-D3(BJ)": 7.34, "r²SCAN-D4": 7.41, "B2GP-PLYP-D3(BJ)": 7.28, "CCSD(T)": 7.4}, {"member": "CoCl(NH2)", "note": "In r²SCAN-D4 and B2GP-PLYP-D3(BJ), CoCl(NH2) slid away from the electronic state that it started in.", "ωB97M-V": 9.42, "PBE0-D3(BJ)": 9.19, "r²SCAN-D4": 8.96, "B2GP-PLYP-D3(BJ)": 9.46, "CCSD(T)": 9.43}, {"member": "CoCl2(NH2)", "note": "In B2GP-PLYP-D3(BJ), CoCl2(NH2) slid away from the electronic state that it started in.", "ωB97M-V": 10.05, "PBE0-D3(BJ)": 9.81, "r²SCAN-D4": 9.54, "B2GP-PLYP-D3(BJ)": 9.76, "CCSD(T)": 9.89}], "agreement": {"margin": 0.05, "all methods": {"on_each_member's_sign": {"agree": 3, "disagree": 0}, "on_each_pair's_order": {"agree": 3, "disagree": 0}}, "PBE0-D3(BJ) against ωB97M-V": {"on_each_member's_sign": {"agree": 3, "disagree": 0}, "on_each_pair's_order": {"agree": 3, "disagree": 0}, "mean_difference": -0.207, "mean_absolute_difference_as_percent_of_the_mean_size": 2.3, "mean_absolute_difference_in_changes_between_members_as_percent_of_their_mean_size": 3.5}, "r²SCAN-D4 against ωB97M-V": {"on_each_member's_sign": {"agree": 3, "disagree": 0}, "on_each_pair's_order": {"agree": 3, "disagree": 0}, "mean_difference": -0.35, "mean_absolute_difference_as_percent_of_the_mean_size": 3.9, "mean_absolute_difference_in_changes_between_members_as_percent_of_their_mean_size": 16.8}, "B2GP-PLYP-D3(BJ) against ωB97M-V": {"on_each_member's_sign": {"agree": 3, "disagree": 0}, "on_each_pair's_order": {"agree": 3, "disagree": 0}, "mean_difference": -0.153, "mean_absolute_difference_as_percent_of_the_mean_size": 2.0, "mean_absolute_difference_in_changes_between_members_as_percent_of_their_mean_size": 12.9}, "CCSD(T) against ωB97M-V": {"on_each_member's_sign": {"agree": 3, "disagree": 0}, "on_each_pair's_order": {"agree": 3, "disagree": 0}, "mean_difference": -0.08, "mean_absolute_difference_as_percent_of_the_mean_size": 1.0, "mean_absolute_difference_in_changes_between_members_as_percent_of_their_mean_size": 6.6}}}, {"quantity": "the adiabatic ionisation energy, in eV", "methods_and_checks": ["Single points in PySCF, in a triple-zeta basis with diffuse functions (quadruple zeta for CCSD(T)), on ωB97X-D3(BJ) structures, with a shared spin–orbit shift and, unless the value is vertical, zero-point energy. A member may never have been made. Each ion has the lowest form that any start reached. Other isomers weren't searched for, and may lie lower. The check that follows covers only the members that are marked as within it. On 23 measured adiabatic ionisation energies of transition metals' compounds (small oxides, carbonyls, Cp compounds and three monofluorides), ωB97M-V is off by a mean of 0.22 eV (2.9%), which passes the limit of 5% that was set beforehand, as do its trends."], "members": [{"member": "Co(NH2)", "note": "In ωB97M-V, Co(NH2) is a mixture of spins (⟨S²⟩ is 2.20, against 2.00 for a pure triplet), and no energy is corrected for that.", "ωB97M-V": 7.32, "PBE0-D3(BJ)": 7.18, "r²SCAN-D4": 7.27, "B2GP-PLYP-D3(BJ)": 7.12, "CCSD(T)": 7.25}, {"member": "CoCl(NH2)", "note": "In r²SCAN-D4 and B2GP-PLYP-D3(BJ), CoCl(NH2) slid away from the electronic state that it started in. The triplet of CoCl(NH2)⁺ lies too close to its quintet to be sure of its spin.", "ωB97M-V": 9.27, "PBE0-D3(BJ)": 9.07, "r²SCAN-D4": 8.91, "B2GP-PLYP-D3(BJ)": 9.27, "CCSD(T)": 9.29}, {"member": "CoCl2(NH2)", "note": "In B2GP-PLYP-D3(BJ), CoCl2(NH2) slid away from the electronic state that it started in.", "ωB97M-V": 9.8, "PBE0-D3(BJ)": 9.63, "r²SCAN-D4": 9.49, "B2GP-PLYP-D3(BJ)": 9.46, "CCSD(T)": 9.71}], "agreement": {"margin": 0.05, "all methods": {"on_each_member's_sign": {"agree": 3, "disagree": 0}, "on_each_pair's_order": {"agree": 3, "disagree": 0}}, "PBE0-D3(BJ) against ωB97M-V": {"on_each_member's_sign": {"agree": 3, "disagree": 0}, "on_each_pair's_order": {"agree": 3, "disagree": 0}, "mean_difference": -0.17, "mean_absolute_difference_as_percent_of_the_mean_size": 1.9, "mean_absolute_difference_in_changes_between_members_as_percent_of_their_mean_size": 2.4}, "r²SCAN-D4 against ωB97M-V": {"on_each_member's_sign": {"agree": 3, "disagree": 0}, "on_each_pair's_order": {"agree": 3, "disagree": 0}, "mean_difference": -0.24, "mean_absolute_difference_as_percent_of_the_mean_size": 2.7, "mean_absolute_difference_in_changes_between_members_as_percent_of_their_mean_size": 12.5}, "B2GP-PLYP-D3(BJ) against ωB97M-V": {"on_each_member's_sign": {"agree": 3, "disagree": 0}, "on_each_pair's_order": {"agree": 3, "disagree": 0}, "mean_difference": -0.18, "mean_absolute_difference_as_percent_of_the_mean_size": 2.0, "mean_absolute_difference_in_changes_between_members_as_percent_of_their_mean_size": 13.7}, "CCSD(T) against ωB97M-V": {"on_each_member's_sign": {"agree": 3, "disagree": 0}, "on_each_pair's_order": {"agree": 3, "disagree": 0}, "mean_difference": -0.0467, "mean_absolute_difference_as_percent_of_the_mean_size": 0.7, "mean_absolute_difference_in_changes_between_members_as_percent_of_their_mean_size": 4.4}}}, {"quantity": "the adiabatic electron affinity, in eV", "methods_and_checks": ["Single points in PySCF, in a triple-zeta basis with diffuse functions (quadruple zeta for CCSD(T)), on ωB97X-D3(BJ) structures, with a shared spin–orbit shift and, unless the value is vertical, zero-point energy. A member may never have been made. Each ion has the lowest form that any start reached. Other isomers weren't searched for, and may lie lower. The check that follows covers only the members that are marked as within it. On 36 measured adiabatic electron affinities of transition metals' compounds (mostly oxides and carbonyls, with only two halides), ωB97M-V is off by a mean of 0.20 eV (9.8%), which passes the limit of 12% that was set beforehand, as do its trends."], "members": [{"member": "Co(NH2)", "note": "In ωB97M-V, Co(NH2) is a mixture of spins (⟨S²⟩ is 2.20, against 2.00 for a pure triplet), and no energy is corrected for that.", "ωB97M-V": 0.84, "PBE0-D3(BJ)": 0.93, "r²SCAN-D4": 0.98, "B2GP-PLYP-D3(BJ)": 1.04, "CCSD(T)": 1.06}, {"member": "CoCl(NH2)", "note": "In r²SCAN-D4 and B2GP-PLYP-D3(BJ), CoCl(NH2) slid away from the electronic state that it started in. In the reference determinant of B2GP-PLYP-D3(BJ), CoCl(NH2)⁻ is a mixture of spins (⟨S²⟩ is 2.42, against 2.00 for a pure triplet), which makes B2GP-PLYP-D3(BJ) less sure.", "ωB97M-V": 1.74, "PBE0-D3(BJ)": 1.58, "r²SCAN-D4": 1.7, "B2GP-PLYP-D3(BJ)": 1.62, "CCSD(T)": 1.74}, {"member": "CoCl2(NH2)", "note": "In B2GP-PLYP-D3(BJ), CoCl2(NH2) slid away from the electronic state that it started in.", "ωB97M-V": 3.62, "PBE0-D3(BJ)": 3.29, "r²SCAN-D4": 2.84, "B2GP-PLYP-D3(BJ)": 3.82, "CCSD(T)": 3.5}], "agreement": {"margin": 0.05, "all methods": {"on_each_member's_sign": {"agree": 3, "disagree": 0}, "on_each_pair's_order": {"agree": 3, "disagree": 0}}, "PBE0-D3(BJ) against ωB97M-V": {"on_each_member's_sign": {"agree": 3, "disagree": 0}, "on_each_pair's_order": {"agree": 3, "disagree": 0}, "mean_difference": -0.133, "mean_absolute_difference_as_percent_of_the_mean_size": 9.4, "mean_absolute_difference_in_changes_between_members_as_percent_of_their_mean_size": 15.1}, "r²SCAN-D4 against ωB97M-V": {"on_each_member's_sign": {"agree": 3, "disagree": 0}, "on_each_pair's_order": {"agree": 3, "disagree": 0}, "mean_difference": -0.227, "mean_absolute_difference_as_percent_of_the_mean_size": 15.5, "mean_absolute_difference_in_changes_between_members_as_percent_of_their_mean_size": 33.1}, "B2GP-PLYP-D3(BJ) against ωB97M-V": {"on_each_member's_sign": {"agree": 3, "disagree": 0}, "on_each_pair's_order": {"agree": 3, "disagree": 0}, "mean_difference": 0.0933, "mean_absolute_difference_as_percent_of_the_mean_size": 8.4, "mean_absolute_difference_in_changes_between_members_as_percent_of_their_mean_size": 11.5}, "CCSD(T) against ωB97M-V": {"on_each_member's_sign": {"agree": 3, "disagree": 0}, "on_each_pair's_order": {"agree": 3, "disagree": 0}, "mean_difference": 0.0333, "mean_absolute_difference_as_percent_of_the_mean_size": 5.5, "mean_absolute_difference_in_changes_between_members_as_percent_of_their_mean_size": 12.2}}}, {"quantity": "the peak of the total cross section for ionisation by electrons, in Å²", "methods_and_checks": ["The binary-encounter-Bethe (BEB) model, on PySCF's Hartree–Fock orbitals with its threshold moved to DFT's ionisation energy, or on G₀W₀'s levels from ωB97X-D3(BJ). Both have core potentials beyond Ne. On 1 measured peak cross section of a transition metal's compound, BEB on Hartree–Fock's levels is off by 0.30 Å² (2.0%), but that is too few to judge."], "members": [{"member": "Co(NH2)", "note": "In ωB97M-V, Co(NH2) is a mixture of spins (⟨S²⟩ is 2.20, against 2.00 for a pure triplet), and no energy is corrected for that.", "BEB on Hartree–Fock's levels": 6.43, "BEB on G₀W₀'s levels": 7.58}, {"member": "CoCl(NH2)", "note": "In r²SCAN-D4 and B2GP-PLYP-D3(BJ), CoCl(NH2) slid away from the electronic state that it started in.", "BEB on Hartree–Fock's levels": 8.77, "BEB on G₀W₀'s levels": 9.65}, {"member": "CoCl2(NH2)", "note": "In B2GP-PLYP-D3(BJ), CoCl2(NH2) slid away from the electronic state that it started in.", "BEB on Hartree–Fock's levels": 11.3, "BEB on G₀W₀'s levels": 12.4}], "agreement": {"BEB on G₀W₀'s levels against BEB on Hartree–Fock's levels": {"on_each_member's_sign": {"agree": 3, "disagree": 0}, "on_each_pair's_order": {"agree": 3, "disagree": 0}, "mean_difference": 1.04, "mean_absolute_difference_as_percent_of_the_mean_size": 11.8, "mean_absolute_difference_in_changes_between_members_as_percent_of_their_mean_size": 5.5}}}, {"quantity": "the mean static electronic polarisability, in Å³", "methods_and_checks": ["ωB97M-V without its VV10 term, in PySCF, with all electrons in x2c-TZVPPall and diffuse functions. The polarisability is the electronic part alone, from the dipole in small static fields. The check that follows covers only the members that are marked as within it. On 16 measured polarisabilities (of hydrides, halides, three metallocenes and OsO4), ωB97M-V is off by a mean of 0.31 Å³ (3.6%), which passes the limit of 6% that was set beforehand, as do its trends."], "members": [{"member": "Co(NH2)", "note": "In ωB97M-V, Co(NH2) is a mixture of spins (⟨S²⟩ is 2.20, against 2.00 for a pure triplet), and no energy is corrected for that.", "ωB97M-V": 8.48}, {"member": "CoCl(NH2)", "note": "In r²SCAN-D4 and B2GP-PLYP-D3(BJ), CoCl(NH2) slid away from the electronic state that it started in.", "ωB97M-V": 8.13}, {"member": "CoCl2(NH2)", "note": "In B2GP-PLYP-D3(BJ), CoCl2(NH2) slid away from the electronic state that it started in.", "ωB97M-V": 12.7}]}]}